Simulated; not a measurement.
{"formula": "LaMg6Si2", "space_group": "P4/mmm", "property": "relaxed structure and formation energy", "method": {"name": "r²SCAN", "program": "dft", "known_error": "On alloys and other crystals with few anions or none in our tests, it missed measured formation enthalpies by 0.05 eV per atom and volumes by 1.5% on average. Its competing phases and elements may have used any of our builds. Put on one zero, their energies agreed within 0.13 meV per atom in nine of ten, but about one magnetic run in fifty ended in another state."}, "notes": ["A learned potential took the relaxation's first steps, and DFT finished it. No distortion of lower symmetry was looked for, except any that an order of spins or orbitals brings, so the crystal may be unstable against one.", "The hull is built from a list of measured and predicted phases of these elements, in the same method. Most of those were relaxed by a learned potential and then loosely by DFT, which in a few left the potential's cell as it was.", "The states at the Fermi level are averaged over about 0.1 eV.", "A label such as Mg1 counts that element's sites, in the structure's order.", "The formation energy is relative to double hcp La, hcp Mg and diamond Si.", "Our list of phases has no other structure of this formula, so none was compared."], "values": {"formation_energy_eV_per_atom": -0.277, "energy_above_hull_meV_per_atom": 16, "cohesive_energy_eV_per_atom": 2.89, "band_gap_eV": 0.0, "states_at_fermi_level_per_eV_per_atom": 0.27, "unenhanced_sommerfeld_coefficient_mJ_per_K2_per_mol_of_atoms": 0.63, "density_g_per_cm3": 2.86, "volume_Å3_per_atom": 21.98, "magnetic_order": "none", "dimensions_of_bonding": 3, "is_polar": false, "nearest_neighbours_Å": {"Si–Si": 2.38, "Mg–Si": 2.74, "Mg–Mg": 3.08, "La–Si": 3.3}, "neighbours": {"La": "8 Si at 3.30 Å and 8 Mg at 3.60 Å", "Mg1": "12 Mg (4 at 3.08 and 8 at 3.21 Å) [cuboctahedron]", "Mg2": "12 Mg (4 at 3.08 and 8 at 3.21 Å) [cuboctahedron]", "Mg3": "2 Si at 2.74 Å (105° apart), 8 Mg (4 at 3.08 and 4 at 3.21 Å) and 2 La at 3.60 Å", "Si": "1 Si at 2.38 Å, 4 Mg at 2.74 Å and 4 La at 3.30 Å"}, "lowest_mixture_of_other_formulas": [{"formula": "LaMg2Si2", "space_group": "P4/mmm", "share_of_atoms": 0.556, "formation_energy_eV_per_atom": -0.527, "structure_is_from": "the Materials Project"}, {"formula": "Mg", "share_of_atoms": 0.444}], "energy_above_that_mixture_meV_per_atom": 16}, "structure": {"cell": {"a": 4.352, "c": 10.446}, "sites": [["La", "1a", 0, 0, 0], ["Mg", "1b", 0, 0, 0.5], ["Mg", "1d", 0.5, 0.5, 0.5], ["Mg", "4i", 0, 0.5, 0.2741], ["Si", "2h", 0.5, 0.5, 0.1141]], "relaxed_in": "r²SCAN", "before_relaxation": {"source": "a calculated one from the Alexandria database", "space_group": "P4/mmm", "cell": {"a": 4.358, "c": 10.446}, "sites": [["La", "1a", 0, 0, 0], ["Mg", "1b", 0, 0, 0.5], ["Mg", "1d", 0.5, 0.5, 0.5], ["Mg", "4i", 0, 0.5, 0.2739], ["Si", "2h", 0.5, 0.5, 0.1142]]}}, "notes_on_the_results": {"notes": ["The relaxed crystal is itself among the listed phases, one from Alexandria.", "No moments survive from a start with parallel spins."]}, "run_times": {"relaxation_and_ground_state": ["The learned potential PET-MAD, first guess at the structure, which DFT may not use (9 atoms): 18 s on 4 vCPUs (AMD EPYC).", "r²SCAN single point, 4 runs (9 atoms): from 8 s (192 k-points, light settings) to 14 s (192 k-points, spin-polarised, light settings) on 4 vCPUs (AMD EPYC), summing to 45 s.", "r²SCAN relaxation (9 atoms, 196 k-points, 3 steps): 14 s on 4 vCPUs (AMD EPYC).", "r²SCAN single point with band energies (9 atoms, 256 k-points, bands at 115 k-points): 6 s on 16 vCPUs (AMD EPYC).", "Together these used 6.7 vCPU-minutes."]}}